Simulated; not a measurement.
{"formula": "Gd(IO3)3", "space_group": "P2_1/c", "property": "Mössbauer parameters", "of": {"nucleus": "155Gd"}, "method": {"name": "r²SCAN", "program": "dft", "known_error": "In our tests its isomer shifts missed 17 measured ones by 0.02 mm/s on average, of a range of 0.7."}, "notes": ["The parameters are for atoms at rest. Velocities are for the γ ray of 86.5 keV. The coupling is eQVzz, for the ground level's tabulated quadrupole moment Q of +1270 mb (Stone, IAEA, INDC(NDS)-0833, 2021).", "The isomer shift is against a source in SmPd₃, from the density at the nucleus by a straight line that is fitted to the measured shifts of 17 sites. Thirteen of those sites are in closely related silicides, and none is in an oxide. In our tests on three metals, Vzz was 0.4 to 1.6 times the measured one.", "Spin–orbit coupling is left out, which can move the gradients at and beside Gd and I. In our tests it moved some heavy elements' by next to nothing, and Bi's in Bi₂Se₃ by over half.", "The gradients are those of the magnetic state, whose order, uneven filling of the orbitals or slight distortion can give a site a gradient or an asymmetry that the structure's symmetry forbids.", "Where the asymmetry is near 1, the signs and Vzz's axis say little.", "The remaining notes are on the crystal's structure and ground state.", "The gap in r²SCAN is typically 20 to 30% too narrow, by our tests.", "r²SCAN can choose the wrong magnetic order, or give one to a crystal that really has none."], "caution": "The crystal's structure or ground state is in some doubt; see the notes after the results.", "values": {"sites": {"Gd": {"isomer_shift_mm_per_s": 0.6, "quadrupole_coupling_mm_per_s": -4.33, "Vzz_1e21_V_per_m2": -9.83, "asymmetry": 0.93, "Vzz_axis": "at 40° to its shortest bond (to O)"}}}, "structure": {"cell": {"a": 7.159, "b": 8.58, "c": 13.452, "beta": 99.55}, "sites": [["Gd", "4e", 0.1724, 0.2432, 0.1447], ["I", "4e", 0.167, 0.7058, 0.1114], ["I", "4e", 0.2684, 0.0225, 0.89], ["I", "4e", 0.3293, 0.5437, 0.8573], ["O", "4e", 0.0218, 0.5251, 0.3879], ["O", "4e", 0.0298, 0.1684, 0.4884], ["O", "4e", 0.1495, 0.6932, 0.8243], ["O", "4e", 0.1548, 0.5269, 0.182], ["O", "4e", 0.2291, 0.2093, 0.825], ["O", "4e", 0.3215, 0.08, 0.0204], ["O", "4e", 0.3387, 0.0297, 0.2318], ["O", "4e", 0.3637, 0.6641, 0.047], ["O", "4e", 0.4711, 0.1717, 0.6363]], "relaxed_in": "r²SCAN", "starting_structure": "a measured one from the Crystallography Open Database"}, "ground_state": {"method": "r²SCAN", "program": "dft", "energy_above_hull_meV_per_atom": 5, "magnetic_order": "ferromagnetic", "kind_of_order_is_decided_in_this_method": false}, "notes_on_the_results": {"notes": ["No hyperfine field is given, since in our tests at Eu and Gd its contact part was 3 to 8 times the whole measured field.", "The remaining notes are on the crystal's structure and ground state.", "The crystal lies 5 meV per atom above another structure of this formula, one from the Materials Project in space group P2_1/c too but with its atoms arranged differently.", "The magnetic order is undecided, since the lowest states are too close to rank with confidence."]}, "run_times": {"this_property": ["r²SCAN single point with electric field gradients (52 atoms, 60 k-points, spin-polarised): 2.6 min on 16 vCPUs (AMD EPYC)."]}}